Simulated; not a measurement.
{"formula": "CaCrF6", "space_group": "Fm-3m", "property": "electric field gradients and quadrupole couplings", "method": {"name": "r²SCAN+U (U = 1 eV on Cr)", "program": "dft", "known_error": "In our tests on 74 crystals, none a known magnet or with a U, 83 quadrupole couplings lay typically 10% from the measured ones, but small ones can be far off, and in four salts with nearly degenerate d orbitals Fe's Mössbauer splittings were mostly 1.6 to 3 times too large."}, "notes": ["The gradients are for atoms at rest. Vzz is the tensor's principal value of largest size. A coupling is the size of eQVzz/h, for the isotope's tabulated quadrupole moment Q (Stone, IAEA, INDC(NDS)-0833, 2021).", "The gradients are those of the magnetic state, whose order, uneven filling of the orbitals or slight distortion can give a site a gradient or an asymmetry that the structure's symmetry forbids. Where it makes a site's atoms differ, the largest is given. An NQR line leaves out the hyperfine field of that order, which would split it.", "The remaining notes are on the crystal's structure and ground state.", "In our tests on five chlorides and bromides, the gap in r²SCAN with a U was up to 1.5 eV too narrow. We have tested no fluoride, whose gap may be several eV too narrow.", "r²SCAN+U can choose the wrong magnetic order, or give one to a crystal that really has none."], "caution": "The crystal's structure or ground state is in some doubt; see the notes after the results.", "structure": {"cell": {"a": 8.139}, "sites": [["Ca", "4a", 0, 0, 0], ["Cr", "4b", 0.5, 0.5, 0.5], ["F", "24e", 0.276, 0, 0]], "relaxed_in": "r²SCAN+U (U = 1 eV on Cr)", "starting_structure": "a calculated one from the Alexandria database"}, "values": {"sites": {"Ca": {"Vzz_1e21_V_per_m2": 0.045, "asymmetry": 0.0, "isotope": "43Ca", "quadrupole_coupling_size_MHz": 0.044, "highest_NQR_line_MHz": 0.009}, "Cr": {"Vzz_1e21_V_per_m2": 10.8, "asymmetry": 0.0, "isotope": "53Cr", "quadrupole_coupling_size_MHz": 39.2, "highest_NQR_line_MHz": 19.6}, "F": {"Vzz_1e21_V_per_m2": 10.9, "asymmetry": 0.36, "Vzz_axis": "along ⟨100⟩ (towards a neighbouring Cr)"}}}, "ground_state": {"method": "r²SCAN+U", "program": "dft", "energy_above_hull_meV_per_atom": 9, "magnetic_order": "ferromagnetic", "kind_of_order_is_decided_in_this_method": false}, "notes_on_the_results": {"notes": ["By Löwdin's projections, F's p orbital along the axis of Vzz holds 1.76 electrons, and the two across it 1.91 each on average. These counts move charge from anions to cations, so they compare only between sites with like neighbours, and to about 0.03 electron. In our tests an imbalance of under 0.2 electron followed the gradient poorly.", "The remaining notes are on the crystal's structure and ground state.", "The crystal lies 9 meV per atom above another structure of this formula, a measured one (COD 1525280) in space group R-3.", "The magnetic order is undecided, since the lowest states are too close to rank with confidence.", "The gap depends on the order: in r²SCAN+U and on the same k-points, another state, with opposed spins and no net moment, has a gap that is 0.12 eV wider.", "The electrons with a U may settle in several states, and this is the lowest that a search found in this cell."]}, "run_times": {"this_property": ["r²SCAN+U single point with electric field gradients (8 atoms, 432 k-points, spin-polarised): 25 s on 4 vCPUs (AMD EPYC).", "r²SCAN+U single point (8 atoms, 432 k-points, spin-polarised): 28 s on 4 vCPUs (AMD EPYC).", "Together these used 3.5 vCPU-minutes."]}}